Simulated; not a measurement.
{"formula": "Cs3Ce3PaSe8", "space_group": "R-3m", "property": "orbital make-up of the electronic states", "method": {"name": "r²SCAN+rVV10, with Löwdin's projections of the states", "program": "our DFT code", "known_error": "In our tests on 61 crystals, our DFT code and VASP agreed within 0.05 eV on a centre and 1 point on a share nine times in ten, but another choice of orbitals often changes a share by 10 to 60% of itself, and typically moves a centre by 0.1 eV, or by 0.3 for an early metal's d and 0.7 for a metal's p."}, "notes": ["Our DFT code projects the states on free atoms' orbitals, made orthogonal by Löwdin's method, and our own script averages over energy, so counts and shares are approximate.", "A shell's centre is the mean energy of the middle 80% of its filled states, over all its element's atoms, and its marks are the means around their 10% and 90% points. Its count includes its share of the bonds, so a formally empty shell has one too.", "Energies are from the valence-band top, and states are counted down to −12 eV, or −17 for Cs 5p, Ce 5d, Pa 6d and Se 4p. A shell may have gaps between its marks, so its centre is a mean and needn't be a level. Weight in a distant band can pull a mark far out, and the centre too.", "In reality the 5f states of Pa are much changed by spin–orbit coupling and by correlation, which are left out, so their figures are only a rough guide.", "The shares of the highest filled and the lowest empty state are means over any states that are degenerate with them. Those within 0.3 eV can differ, since a flatter band nearby can outweigh that state.", "The rest of the states lies in shells that aren't named, such as most elements' outer s, or in no orbital, as between the atoms. Most metals' empty p shells aren't projected on, so their neighbours' counts and shares take in part of that weight.", "The empty d shell of Cs isn't projected on, so the other atoms' shares take in part of that weight.", "The d shells of Ce and Pa are wide enough to take in part of the neighbours' states, so their weight in the filled states can be too high.", "These states are calculated without spin–orbit coupling, which would split Ce 4f, Cs 5p and Se 4p.", "The remaining notes are on the crystal's structure and ground state.", "Few compounds of Pa have been made, so a missing competing phase is likelier than usual.", "r²SCAN leaves the 4f electron of trivalent Ce at the Fermi level, which can make an insulator a metal. A partly filled 4f shell has several states in r²SCAN, and a calculation can end in one that is up to 0.1 eV per atom above the lowest.", "A partly filled 5f shell has several states in r²SCAN, and a calculation can end in one that is up to 0.1 eV per atom above the lowest, with another gap and another ranking of the magnetic orders.", "r²SCAN puts the filled 5f levels of protactinium too high and the empty ones too low, so the real gap may be much wider than r²SCAN's.", "r²SCAN+rVV10 can choose the wrong magnetic order, or give one to a crystal that really has none."], "caution": "The crystal's structure or ground state is in some doubt; see the notes after the results.", "values": {"filled_shells": {"Cs 5p": {"electrons_per_atom": 6.0, "centre_eV": -9.53, "lower_mark_eV": -9.8, "upper_mark_eV": -9.4}, "Ce 5d": {"electrons_per_atom": 1.7, "centre_eV": null, "lower_mark_eV": null, "upper_mark_eV": -2.5}, "Ce 4f": {"electrons_per_atom": 1.2, "centre_eV": -0.46, "lower_mark_eV": -2.3, "upper_mark_eV": -0.2}, "Pa 6d": {"electrons_per_atom": 2.4, "centre_eV": null, "lower_mark_eV": null, "upper_mark_eV": -2.8}, "Pa 5f": {"electrons_per_atom": 1.8, "centre_eV": -1.0, "lower_mark_eV": -2.7, "upper_mark_eV": 0.0}, "Se 4p": {"electrons_per_atom": 4.7, "centre_eV": -2.86, "lower_mark_eV": -3.8, "upper_mark_eV": -2.1}}, "shares_within_0.3_eV_of_the_valence_band_top_percent": {"Ce 4f": 73, "Pa 5f": 26}, "shares_within_0.3_eV_of_the_conduction_band_bottom_percent": {"Ce 4f": 77, "Pa 5f": 10, "Ce 5d": 7, "Se 4p": 2, "Pa 6d": 2, "the rest": 3}, "shares_of_the_highest_filled_state_percent": {"Pa 5f": 99}, "shares_of_the_lowest_empty_state_percent": {"Ce 5d": 51, "Pa 6d": 19, "Se 4p": 8, "the rest": 23}, "other_spins_edge_below_the_valence_band_top_eV": 0.21, "other_spins_edge_above_the_conduction_band_bottom_eV": 0.03, "top_and_bottom_have_opposite_spins": true}, "structure": {"cell": {"a": 8.696, "c": 25.26}, "sites": [["Cs", "9d", 0.5, 0, 0.5], ["Ce", "9e", 0.5, 0, 0], ["Pa", "3a", 0, 0, 0], ["Se", "6c", 0, 0, 0.27], ["Se", "18h", 0.1608, 0.8392, 0.0619]], "relaxed_in": "r²SCAN+rVV10", "starting_structure": "a calculated one from the Alexandria database"}, "ground_state": {"method": "r²SCAN+rVV10", "program": "our DFT code", "energy_above_hull_meV_per_atom": 11, "magnetic_order": "ferrimagnetic", "kind_of_order_is_decided_in_this_method": false}, "notes_on_the_results": {"notes": ["Part of Ce 5d lies far down, among the s bands, which pull its lower mark down to −11.7 eV, and can pull its centre too, which comes out at −3.89 eV, so neither is given as a value.", "Part of Pa 6d lies far down, among the s bands, which pull its lower mark down to −13.0 eV, and can pull its centre too, which comes out at −4.58 eV, so neither is given as a value.", "The highest energy at which Cs 5p holds most of the states is −9.31 eV, and the next band begins 4.95 eV above that.", "The remaining notes are on the crystal's structure and ground state.", "The ground state's moments on protactinium are the spins alone, without the orbital moments that spin–orbit coupling brings. The real moments on protactinium, and their order, may be quite different, or they may vanish.", "The magnetic order is undecided, since the lowest states are too close to rank with confidence."]}, "run_times": {"this_property": ["Our DFT code, r²SCAN+rVV10 single point with density of states (15 atoms, 4×4×4 k-mesh, 8×8×8 k-mesh for the density of states, spin-polarised): 4.6 min on 16 vCPUs (AMD EPYC)."]}}